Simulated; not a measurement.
{"material": "amorphous B₅₅Si₂₄Y₂₁ oxide", "family": "silicate glasses and oxynitrides", "design": {"base": "B", "second": "Y", "second_percent": 21, "third": "Si", "third_percent": 24, "fourth": null, "fourth_percent": 0, "nitrogen": 0}, "nominal_atomic_percent": {"B": 20.99, "O": 61.83, "Si": 9.16, "Y": 8.02}, "method": "One cell of this glass, which learned potentials quenched from the melt and DFT then relaxed. One cell's values scatter about the glass's. Springs kept the hot anions from pairing. So fast a quench leaves more disorder than a real glass has, and the composition may really crystallise or unmix. VASP then calculated the cells in r²SCAN+rVV10 at one k-point, without spin. A cell counts as relaxed if no force is over 0.15 eV/Å. A learned potential proposes how the ions follow a strain or a field, and directions in which it slides are pinned. That can leave one cell's modulus a fifth too high. The moduli are Voigt's averages, an upper bound. Neighbours are counted within 1.32 times the cation's usual distance to its three nearest anions, and their means are over the cations. The mean bond length averages each kind of bond's median. The formation energy is from the elements' crystals and molecules, whose runs had their own cutoff and k-meshes, with no correction. The electrons' responses are plain r²SCAN's. The spectrum is of independent electrons on a finer mesh, with the empty bands raised by HSE06's shift. Tauc's line is fitted where α is 30,000 to 200,000 per cm, and no gap is given where it ends well below the cells' lowest transitions. The index is at 633 nm, from ε∞ in a finite field, with that spectrum's dispersion.", "check_against_measurements": {"summary": "Against measurements on dense films and bulk glasses of oxides and oxynitrides, this method's mean error, and its root-mean-square error in a change, were: density 1% low and 5% (45 cases); Young's modulus 18% low and 21% (29 cases); index 1% high and 3% (34 cases); dielectric constant κ 3% low and 37% (76 cases); Tauc gap 13% low and 23% (31 cases, and 1 with no value). Over amorphous materials of all sorts, they were 1% high and 2% for 50 bond lengths, and 1% high and 13% for 53 coordination numbers. No formation energy or thermal conductivity was compared.", "properties": {"density": {"bar": "met", "least_change_taken_as_resolved": "12%"}, "Young's modulus": {"bar": "missed, with an error in a change of 21% (23% among films), against a bar of 11% and 64% for predicting no change", "least_change_taken_as_resolved": "26%"}, "refractive index": {"bar": "missed, with an error in a change of 4.1% among films, against a bar of 3.5% and 19% for predicting no change", "least_change_taken_as_resolved": "7%"}, "dielectric constant κ": {"bar": "missed, with an error in a change of 37% (45% among films), against a bar of 15% and 90% for predicting no change", "least_change_taken_as_resolved": "57%"}, "Tauc gap": {"bar": "missed, with an error in a change of 23%, against a bar of 9% and 39% for predicting no change", "least_change_taken_as_resolved": "26%"}, "mean bond length": {"bar": "missed, with an error in a change of 2.7% among films, against a bar of 2% and 22% for predicting no change", "least_change_taken_as_resolved": "4%"}, "mean coordination number": {"bar": "missed, with an error in a change of 13% (15% among films), against a bar of 10% and 69% for predicting no change", "least_change_taken_as_resolved": "17%"}}}, "atoms_in_the_cell": {"B": 20, "O": 60, "Si": 9, "Y": 8}, "density_g_per_cm3": 3.099, "youngs_modulus_gpa": 85.631, "mean_coordination": 4.135, "mean_bond_length_angstrom": 1.772, "formation_energy_ev_per_atom": -2.926, "static_dielectric_constant": 7.126, "refractive_index": 1.652, "tauc_gap_ev": 6.791, "bulk_modulus_gpa": 67.995, "shear_modulus_gpa": 33.188, "electronic_dielectric_constant": 2.69, "hse06_gap_between_levels_at_gamma_ev": 6.494, "failures": [], "structure_from_the_learned_potential": {"cubic_cell_side_angstrom": 10.456, "positions_angstrom": {"B": [[1.7, 7.737, 4.1], [4.75, 7.628, 5.461], [4.527, 5.888, 1.23], [0.702, 9.946, 1.215], [4.81, 5.898, 7.096], [8.956, 6.342, 0.793], [0.412, 5.873, 3.251], [5.228, 9.935, 0.544], [8.408, 2.017, 5.058], [3.39, 9.637, 8.991], [10.011, 1.521, 9.055], [1.694, 7.814, 8.447], [5.592, 1.14, 2.482], [2.388, 6.485, 2.076], [9.608, 10.065, 9.45], [6.389, 4.681, 0.264], [5.145, 1.512, 4.892], [2.532, 2.43, 2.206], [9.63, 3.689, 5.795], [6.082, 9.113, 6.666]], "O": [[8.624, 2.606, 3.85], [1.845, 9.376, 1.462], [8.924, 2.782, 1.422], [0.457, 3.587, 5.448], [5.067, 5.18, 0.157], [4.348, 10.018, 9.86], [9.481, 9.216, 5.641], [4.338, 2.327, 8.385], [6.896, 9.002, 5.583], [8.025, 9.557, 3.262], [8.703, 9.116, 8.957], [1.126, 2.923, 2.729], [5.188, 6.037, 2.387], [3.819, 5.753, 7.983], [4.964, 0.84, 1.298], [2.449, 4.296, 9.865], [2.26, 2.103, 0.835], [9.855, 5.624, 0.307], [7.263, 5.048, 9.761], [0.022, 2.725, 9.119], [6.678, 9.948, 0.051], [0.146, 0.493, 2.102], [3.677, 3.267, 2.347], [9.001, 4.923, 5.622], [8.542, 6.462, 7.932], [8.874, 2.636, 6.203], [2.671, 8.496, 9.126], [2.523, 1.162, 3.122], [3.073, 10.43, 7.87], [7.79, 0.835, 5.241], [6.564, 7.579, 9.259], [7.973, 6.865, 4.435], [1.301, 5.666, 2.225], [2.269, 1.978, 6.639], [6.421, 9.766, 7.813], [8.066, 7.049, 1.351], [5.636, 2.731, 4.831], [6.558, 3.736, 1.202], [4.793, 8.132, 4.233], [6.822, 1.711, 2.458], [5.085, 0.708, 3.691], [2.595, 7.392, 3.078], [5.099, 8.943, 1.55], [4.922, 8.375, 6.622], [1.658, 4.503, 7.376], [10.206, 9.592, 0.254], [4.585, 6.251, 5.719], [3.003, 4.055, 5.127], [6.103, 5.704, 7.431], [7.262, 4.523, 3.38], [8.937, 0.946, 9.769], [0.081, 0.312, 8.48], [3.237, 6.319, 1.058], [1.906, 8.879, 4.721], [9.705, 5.231, 3.158], [0.651, 6.809, 4.278], [1.467, 6.541, 8.897], [0.32, 0.968, 4.692], [0.964, 8.249, 7.382], [4.566, 0.906, 5.98]], "Si": [[8.162, 9.773, 4.879], [7.093, 9.113, 9.143], [1.919, 3.528, 6.129], [0.897, 1.396, 3.304], [7.713, 3.156, 2.441], [7.136, 6.198, 8.593], [8.406, 5.373, 4.154], [2.387, 5.253, 8.595], [3.703, 1.394, 7.291]], "Y": [[4.064, 2.867, 0.024], [9.68, 7.16, 6.378], [4.687, 4.412, 3.952], [0.479, 3.652, 0.576], [3.452, 9.581, 2.933], [8.47, 0.511, 1.43], [6.574, 7.815, 2.856], [0.965, 10.289, 6.402]]}}, "structure_relaxed_by_dft": {"cubic_cell_side_angstrom": 10.467, "positions_angstrom": {"B": [[1.714, 7.743, 4.115], [4.753, 7.637, 5.464], [4.527, 5.893, 1.208], [0.709, 9.947, 1.209], [4.817, 5.906, 7.109], [8.984, 6.378, 0.791], [0.419, 5.874, 3.27], [5.23, 9.944, 0.542], [8.418, 2.02, 5.079], [3.392, 9.639, 9.001], [10.026, 1.535, 9.065], [1.692, 7.818, 8.451], [5.59, 1.141, 2.49], [2.393, 6.496, 2.074], [9.619, 10.083, 9.447], [6.398, 4.679, 0.267], [5.162, 1.514, 4.903], [2.533, 2.427, 2.221], [9.65, 3.702, 5.808], [6.065, 9.134, 6.684]], "O": [[8.612, 2.617, 3.867], [1.85, 9.372, 1.468], [8.942, 2.779, 1.438], [0.468, 3.625, 5.449], [5.066, 5.161, 0.15], [4.35, 10.028, 9.871], [9.487, 9.218, 5.638], [4.311, 2.339, 8.391], [6.9, 9.013, 5.612], [8.016, 9.575, 3.27], [8.702, 9.141, 8.955], [1.123, 2.923, 2.745], [5.2, 6.046, 2.365], [3.818, 5.769, 7.992], [4.95, 0.824, 1.313], [2.451, 4.312, 9.897], [2.254, 2.096, 0.847], [9.873, 5.64, 0.314], [7.275, 5.07, 9.785], [0.04, 2.735, 9.146], [6.688, 9.962, 0.057], [0.146, 0.484, 2.102], [3.681, 3.266, 2.355], [9.0, 4.93, 5.625], [8.561, 6.469, 7.946], [8.913, 2.634, 6.217], [2.668, 8.5, 9.137], [2.521, 1.151, 3.135], [3.078, 10.436, 7.878], [7.797, 0.836, 5.26], [6.571, 7.592, 9.258], [7.958, 6.879, 4.433], [1.311, 5.666, 2.242], [2.271, 1.961, 6.617], [6.403, 9.79, 7.833], [8.103, 7.104, 1.342], [5.648, 2.738, 4.822], [6.573, 3.735, 1.207], [4.808, 8.146, 4.234], [6.825, 1.706, 2.446], [5.094, 0.706, 3.703], [2.601, 7.404, 3.08], [5.109, 8.939, 1.544], [4.904, 8.394, 6.627], [1.691, 4.464, 7.397], [10.232, 9.605, 0.235], [4.601, 6.26, 5.726], [3.021, 4.045, 5.122], [6.111, 5.703, 7.448], [7.268, 4.534, 3.374], [8.955, 0.959, 9.789], [0.071, 0.323, 8.468], [3.236, 6.333, 1.047], [1.918, 8.894, 4.729], [9.71, 5.253, 3.17], [0.668, 6.806, 4.303], [1.46, 6.536, 8.875], [0.302, 0.977, 4.697], [0.962, 8.266, 7.385], [4.595, 0.911, 6.002]], "Si": [[8.156, 9.78, 4.893], [7.092, 9.131, 9.15], [1.93, 3.521, 6.123], [0.891, 1.391, 3.307], [7.717, 3.152, 2.452], [7.151, 6.205, 8.601], [8.404, 5.385, 4.161], [2.397, 5.25, 8.607], [3.701, 1.389, 7.293]], "Y": [[4.044, 2.863, 0.02], [9.699, 7.172, 6.393], [4.703, 4.422, 3.946], [0.479, 3.665, 0.594], [3.474, 9.588, 2.923], [8.48, 0.506, 1.43], [6.578, 7.818, 2.844], [0.964, 10.294, 6.399]]}}, "run_times": ["melt and quench on the learned potential PET-MAD-S 1.6 (with VASP's single points, to correct its pressure), 6 runs (97 to 102 atoms): 6,422 to 9,020 s each on 4 vCPUs (AMD EPYC).", "r²SCAN+rVV10 relaxation in VASP, 6 runs (97 to 102 atoms): 378 to 991 s each on 16 vCPUs (AMD EPYC, Intel Xeon).", "r²SCAN response to a field in VASP, 4 runs (97 to 102 atoms): 1,168 to 2,226 s each on 16 vCPUs (AMD EPYC).", "r²SCAN+rVV10 force constants in VASP, 4 runs (97 to 102 atoms): 418 to 578 s each on 16 vCPUs (AMD EPYC, Intel Xeon).", "r²SCAN+rVV10 elastic constants in VASP, 6 runs (97 to 102 atoms): 683 to 1,179 s each on 16 vCPUs (AMD EPYC, Intel Xeon).", "HSE06 levels in VASP, 4 runs (97 to 102 atoms): 110 to 182 s each on 16 vCPUs (AMD EPYC, Intel Xeon).", "r²SCAN optical spectrum in VASP, 4 runs (97 to 102 atoms): 380 to 589 s each on 16 vCPUs (AMD EPYC, Intel Xeon).", "r²SCAN response to a field in VASP (again, by damped steps, as the Born charges had missed their sum rule) (102 atoms): 1,980 s on 16 vCPUs (Intel Xeon)."]}